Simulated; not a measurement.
{"material": "amorphous Ta₂O₅", "defect": "interstitial H", "method": "These results are calculated by density functional theory, in the hybrid HSE06 unless a key names another functional. The film is modelled by 6 periodic cells, with no surface, which were chosen from 8 for a low energy and a wide gap. First the learned potential PET-MAD-S 1.6 quenched them from the melt at about 70 K/ps, with springs to keep hot anions from pairing. r²SCAN then aged each by keeping whichever of over 100 local disturbances lowered it, and r²SCAN+rVV10 relaxed it to zero stress. Plain r²SCAN then relaxed its atoms once more. Each site is a random hollow of a cell. The film only relaxes about the defect, and isn't melted or annealed with it, so an impurity that was there during growth may be bonded otherwise. The search can move the defect by a bond or more, and to another place at each charge. Our plane-wave PAW DFT code relaxed each charge at fixed volume and spin, first in r²SCAN (500 eV) from distorted starts and from the neighbouring charges' structures, and then in HSE06 (450 eV) from the best of those, at Γ. Spin–orbit coupling and zero-point motion are left out. Charged cells have Kumagai and Oba's correction, and vertical levels that of Gake et al., both in our own code, with the film's dielectric constants from perturbation theory in r²SCAN, at Γ in one to three of its cells.", "known_error": "In our tests, mostly on vacancies, H and main-group guests in oxides and nitrides, a site's thermodynamic level in HSE06 moved by 0.05 eV in VASP at the same structures (root mean square), by 0.2 in a cell four times as large, and by 0.2 with 60% more starts, which moved a mean of six sites by 0.1. Most hardly moved, and a few by 1 eV or more. Those starts moved HSE06's vertical levels by 0.4 eV, and formation energies in both HSE06 and r²SCAN by 0.2, apart from two sites in Si₃N₄. Where we compared them, HSE06's gaps of such cells lay from about 1.5 eV under measured ones (SiO₂ and AlN) to about 1 over (Nb₂O₅), so whether a level near an edge is in a real film's gap isn't settled.", "check_against_measurements": "In HSE06, eleven vertical levels in amorphous oxides were 0.9 eV from measured absorption, photoemission and detrapping energies (root mean square), which misses our bar of 0.6, though an absorption also has the attraction that these leave out. The error in a change was 1.2 eV, against 2.1 for predicting none. HSE06's thermodynamic levels in two silicate glasses failed against redox potentials in melts: under 80% of pairs were in order, and changes were worse than predicting none. A melt compensates each charge and these cells don't, and the errors follow the defect's charge, by about 1 eV for each unit.", "definitions": "A level is the Fermi level at which two relaxed charges are equal in energy, whatever barrier lies between them. A vertical level keeps the atoms of its first charge, and has no attraction between electron and hole. Each method's edges are its own highest filled and lowest empty levels of the same cell with nothing added. They can be tail states, and they and the film's own traps can lie on the miscoordinated atoms that a fast quench leaves. U is the level at which a charge gains an electron less that at which it loses one. It is given only at sites where every carrier is on or beside the defect, so its mean needn't be the difference of the mean levels. A carrier counts as spread if under about half of it lies in a sphere of 15 atoms' volume. So small a cell can't hold a shallow, hydrogen-like state. A state with no unpaired electron is spin-restricted. Each method has its own state of each charge, which is the lowest that it found, except that one with a spread carrier has to be 0.7 eV lower to count, and one with a carrier trapped elsewhere 0.5 eV. Charges that weren't tried can be lower, as the film itself can trap further carriers. A bond is any contact within 0.45 Å of the covalent radii's sum that no third atom bridges at over 80°. Formation energies have the Fermi level at the method's own valence edge, and exchange atoms with H₂ molecules. They leave out what the glass itself gained, where undoing the defect shows a gain. An atom's spin or share is that in its Voronoi cell.", "charges_tried": ["+1", "0", "−1"], "site": "1 of 12", "place_angstrom": [5.34, 7.48, 0.26], "the_host_cells_atoms_by_number_of_bonds_in_r2scan": {"O": {"2": 53, "3": 22}, "Ta": {"5": 9, "6": 20, "7": 1}}, "structure_before_relaxing_made_from_the_r2scan_host": {"lattice_angstrom": [[11.413, -0.349, -0.217], [-0.349, 11.32, 0.13], [-0.217, 0.13, 11.125]], "positions_angstrom": {"O1": [8.39, 8.03, 9.64], "O2": [5.21, 3.06, 1.51], "O3": [7.69, 10.3, 8.72], "O4": [4.25, 1.83, 8.13], "O5": [6.27, 1.08, 4.28], "O6": [5.85, 6.81, 9.1], "O7": [4.13, 5.44, 6.31], "O8": [10.69, 1.02, 4.06], "O9": [8.63, 0.53, 6.04], "O10": [5.92, 9.08, 10.5], "O11": [3.2, 9.25, 10.87], "O12": [-0.06, 3.34, 7.17], "O13": [9.57, 10.36, 0.02], "O14": [6.86, 10.73, 1.04], "O15": [0.57, 10.47, 2.25], "O16": [1.5, 1.7, 1.94], "O17": [8.65, 8.27, 1.44], "O18": [6.28, 3.87, 9.94], "O19": [6.14, 5.51, 0.68], "O20": [3.11, 7.39, 8.04], "O21": [9.28, 5.94, 2.8], "O22": [1.87, -0.03, 10.65], "O23": [9.98, 3.54, 9.46], "O24": [7.25, 4.32, 3.04], "O25": [9.88, 3.52, 2.8], "O26": [8.43, 2.85, 4.96], "O27": [3.79, 1.83, 3.54], "O28": [4.26, 0.06, 5.82], "O29": [0.79, 9.4, 8.11], "O30": [2.76, 4.32, 2.14], "O31": [4.85, 0.27, 10.2], "O32": [7.99, 2.65, 7.74], "O33": [5.07, 8.6, 1.82], "O34": [8.62, 4.3, 0.26], "O35": [10.56, 4.83, 5.13], "O36": [10.38, 7.06, 7.51], "O37": [-0.1, 9.56, 10.89], "O38": [4.64, -0.11, 1.82], "O39": [7.36, 7.9, 7.12], "O40": [9.51, 7.58, 5.26], "O41": [2.03, 5.76, 4.74], "O42": [10.84, 8.05, 3.03], "O43": [1.51, 5.67, 7.2], "O44": [3.31, 2.27, -0.01], "O45": [3.38, 6.04, 10.67], "O46": [-0.06, 10.22, 5.11], "O47": [5.37, 9.81, 4.08], "O48": [7.79, 2.05, 1.37], "O49": [1.08, 4.5, 9.56], "O50": [0.58, 5.94, 2.25], "O51": [5.66, 3.14, 6.14], "O52": [4.26, 6.37, 3.05], "O53": [8.23, 5.36, 8.29], "O54": [10.3, 0.76, 1.53], "O55": [6.51, 0.71, 7.27], "O56": [1.75, 1.97, 8.68], "O57": [1.31, 8.18, 5.63], "O58": [0.87, 3.44, 4.14], "O59": [4.16, 7.89, 5.22], "O60": [0.0, 1.75, 10.65], "O61": [-0.08, 3.71, 1.16], "O62": [7.08, 7.5, 3.71], "O63": [2.76, 10.75, 8.67], "O64": [1.24, 7.51, 9.92], "O65": [10.34, 6.47, 0.13], "O66": [8.16, 1.45, 9.95], "O67": [2.15, 7.98, 2.87], "O68": [8.76, 9.84, 3.85], "O69": [7.89, 5.47, 5.55], "O70": [9.85, 9.88, 6.76], "O71": [5.2, 9.53, 7.87], "O72": [10.32, 0.97, 8.2], "O73": [2.59, 10.44, 4.03], "O74": [3.85, 4.58, 8.75], "O75": [2.52, 3.27, 6.22], "Ta76": [1.1, 9.34, 3.69], "Ta77": [3.37, 2.61, 1.91], "Ta78": [4.61, 0.02, 3.74], "Ta79": [1.64, 9.44, 9.86], "Ta80": [-0.04, 2.52, 2.77], "Ta81": [3.16, 1.22, 9.7], "Ta82": [8.88, 4.51, 4.22], "Ta83": [5.29, 7.96, 3.55], "Ta84": [5.01, 10.03, 0.52], "Ta85": [5.13, 5.49, 10.12], "Ta86": [-0.27, 8.85, 6.7], "Ta87": [9.63, 10.88, 5.09], "Ta88": [9.72, 8.22, -0.1], "Ta89": [4.08, 3.7, 7.03], "Ta90": [6.92, 3.82, 1.33], "Ta91": [2.92, 6.97, 6.23], "Ta92": [0.11, 2.85, 9.08], "Ta93": [0.8, 4.33, 5.88], "Ta94": [10.36, 4.92, 1.32], "Ta95": [4.39, 11.24, 7.65], "Ta96": [8.16, 3.8, 9.28], "Ta97": [2.38, 6.06, 2.94], "Ta98": [8.63, 6.63, 6.84], "Ta99": [8.56, 0.57, 0.56], "Ta100": [8.53, 0.69, 8.09], "Ta101": [6.61, 8.67, 8.83], "Ta102": [0.32, 0.05, 0.55], "Ta103": [9.0, 7.9, 3.32], "Ta104": [2.12, 6.02, 9.21], "Ta105": [7.01, 1.89, 5.72], "H106": [5.34, 7.48, 0.26]}}, "gap_in_hse06_ev": 4.85, "gap_in_r2scan_ev": 3.75, "levels": [{"charges": "+1/0", "above_valence_edge_in_hse06_ev": 4.39, "below_conduction_edge_in_hse06_ev": 0.46, "above_valence_edge_in_r2scan_ev": 3.56, "notes_on_hse06": ["Here a carrier lies mainly on the film's atoms beyond the defect's first neighbours at charge 0, in a trap that the film has anyway or that the defect made."]}, {"charges": "0/−1", "above_valence_edge_in_hse06_ev": 4.83, "below_conduction_edge_in_hse06_ev": 0.02, "above_valence_edge_in_r2scan_ev": 4.0, "notes_on_hse06": ["Here a carrier lies mainly on the film's atoms beyond the defect's first neighbours at charge 0, in a trap that the film has anyway or that the defect made."]}], "vertical_levels": [{"from_charge": "−1", "to_charge": "0", "above_valence_edge_in_hse06_ev": 0.91, "below_conduction_edge_in_hse06_ev": 3.94}], "states_in_hse06": [{"charge": "+1", "unpaired_electrons": 0, "carriers": "on or beside the defect", "lowest_of_the_charges_tried_at_fermi_levels": "below 4.39 eV", "formation_energy_in_hse06_ev": -3.95, "formation_energy_in_r2scan_ev": -3.11, "correction_included_in_hse06_ev": 0.08, "bonds_of_the_added_H": "O at 0.98 Å", "unpaired_electrons_tried_in_either_method": [0], "starts": {"HSE06": 1, "r²SCAN": 24}, "largest_force_ev_per_angstrom": 0.024, "relaxed_positions_of_atoms_that_moved_over_0.15_angstrom": {"O19": [5.94, 5.43, 0.75], "O52": [4.33, 6.34, 2.86], "O59": [4.12, 7.77, 5.08], "H106": [4.82, 5.97, 2.1]}}, {"charge": "0", "unpaired_electrons": 1, "carriers": "some trapped elsewhere in the film", "lowest_of_the_charges_tried_at_fermi_levels": "above 4.39 eV and below 4.83 eV", "formation_energy_in_hse06_ev": 0.45, "formation_energy_in_r2scan_ev": 0.45, "bonds_of_the_added_H": "O at 0.98 Å", "atoms_with_most_spin": [{"atom": "Ta103", "spin": 0.36, "from_the_added_atom_angstrom": 4.8, "bonds": "O at 1.88, O at 2.00, O at 2.02, O at 2.05, O at 2.05, O at 2.07 Å"}, {"atom": "Ta82", "spin": 0.22, "from_the_added_atom_angstrom": 4.7, "bonds": "O at 1.93, O at 1.93, O at 1.93, O at 2.02, O at 2.04, O at 2.05 Å"}], "other_minima": [{"uncorrected_energy_over_this_in_hse06_ev": 2.13, "unpaired_electrons": 1, "carriers": "on or beside the defect"}], "unpaired_electrons_tried_in_either_method": [1], "starts": {"HSE06": 2, "r²SCAN": 21}, "largest_force_ev_per_angstrom": 0.023, "relaxed_positions_of_atoms_that_moved_over_0.15_angstrom": {"O19": [5.94, 5.42, 0.75], "O21": [9.34, 5.9, 2.62], "O42": [10.92, 7.95, 3.16], "O52": [4.33, 6.35, 2.86], "O59": [4.12, 7.78, 5.09], "Ta82": [8.89, 4.65, 4.15], "Ta94": [10.3, 4.86, 1.17], "H106": [4.84, 5.96, 2.11]}}, {"charge": "−1", "unpaired_electrons": 0, "lowest_of_the_charges_tried_at_fermi_levels": "above 4.83 eV", "formation_energy_in_hse06_ev": 5.27, "formation_energy_in_r2scan_ev": 4.45, "correction_included_in_hse06_ev": 0.03, "bonds_of_the_added_H": "Ta at 1.70 Å", "other_minima": [{"uncorrected_energy_over_this_in_hse06_ev": -0.38, "unpaired_electrons": 0, "carriers": "some trapped elsewhere in the film"}], "unpaired_electrons_tried_in_either_method": [0], "starts": {"HSE06": 2, "r²SCAN": 18}, "largest_force_ev_per_angstrom": 0.018, "relaxed_positions_of_atoms_that_moved_over_0.15_angstrom": {"O3": [7.75, 10.18, 8.58], "O6": [5.94, 6.74, 8.98], "O10": [5.97, 9.22, 10.45], "O18": [6.41, 3.91, 10.09], "O23": [9.89, 3.38, 9.53], "O45": [3.1, 5.81, 10.74], "O49": [0.91, 4.52, 9.47], "O66": [8.11, 1.22, 9.93], "Ta85": [4.97, 5.72, 10.26], "H106": [4.94, 7.19, -0.35]}}]}